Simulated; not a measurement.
{"formula": "SmPd2Ge2", "space_group": "I4/mmm", "property": "Raman spectrum", "method": {"name": "harmonic modes at Γ, from force constants by perturbation theory in r²SCAN", "program": "Our DFT code, with our own scripts for the modes and their symmetries", "known_error": "In our tests on 8 metals, half of 23 measured Raman lines were met within 2.1%, but three were 13 to 15% off."}, "notes": ["Only a few kinds of bond are examined in naming a mode's motion, so it may also stretch others.", "The lines' areas aren't calculated.", "The k-points can move a metal's low modes far: in our tests a denser mesh raised one by half in one metal, and made a large imaginary one real in another.", "Our tests of these vibrations against measurement had no crystal with a partly filled 4f shell in the core.", "The remaining notes are on the crystal's structure and ground state.", "Sm is calculated as trivalent, with its 4f electrons held in the core, so their moment and levels are left out. Its PAW file is pslibrary's, regenerated with an added f projector that was set by agreement with VASP."], "caution": "Some of these results are doubtful; see the notes after them.", "structure": {"cell": {"a": 4.276, "c": 10.142}, "sites": [["Sm", "2a", 0, 0, 0], ["Pd", "4d", 0, 0.5, 0.25], ["Ge", "4e", 0, 0, 0.3792]], "relaxed_in": "r²SCAN", "starting_structure": "a calculated one from the Materials Project"}, "values": {"lines_allowed_by_symmetry": 4, "strongest_line_cm-1": null, "strongest_line_percent_of_area": null, "strongest_line_efficiency_1e-9_per_cm_per_sr": null, "total_efficiency_1e-9_per_cm_per_sr": null, "lines": [{"frequency_cm-1": 73, "symmetry": "Eg", "kinetic_energy_and_motion": "Pd 64%, Ge 36%"}, {"frequency_cm-1": 103, "symmetry": "B1g", "kinetic_energy_and_motion": "Pd 100%"}, {"frequency_cm-1": 207, "symmetry": "Eg", "kinetic_energy_and_motion": "Ge 64%, Pd 36%; stretches Pd–Ge"}, {"frequency_cm-1": 251, "symmetry": "A1g", "kinetic_energy_and_motion": "Ge 100%; stretches Ge–Ge and Pd–Ge"}], "optical_modes_by_where_symmetry_allows_them": {"Raman": "A1g + B1g + 2Eg", "infrared": "2A2u + 2Eu"}}, "ground_state": {"method": "r²SCAN", "program": "our DFT code", "energy_above_hull_meV_per_atom": 0, "magnetic_order_without_4f_moments": "none"}, "notes_on_the_results": {"notes": ["In r²SCAN the crystal has no gap, so any laser would be in resonance.", "A separate calculation of its harmonic spectrum, by frozen waves, found no imaginary mode at its own wavevectors.", "The remaining notes are on the crystal's structure and ground state.", "Learned potentials relaxed some other structures of this formula and put them higher, and DFT didn't calculate them, so one may still be lower."]}, "run_times": {"this_property": ["Our DFT code, r²SCAN DFPT Γ-point phonons with their ground state (5 atoms, 972 k-points): 57 s on 16 vCPUs (AMD EPYC)."]}}